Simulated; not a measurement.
{"formula": "SrRu2O8", "space_group": "C2/c", "property": "orbital make-up of the electronic states", "method": {"name": "r²SCAN, with Löwdin's projections of the states", "program": "our DFT code", "known_error": "In our tests on 61 crystals, our DFT code and VASP agreed within 0.05 eV on a centre and 1 point on a share nine times in ten, but another choice of orbitals often changes a share by 10 to 60% of itself, and typically moves a centre by 0.1 eV, or by 0.3 for an early metal's d and 0.7 for a metal's p."}, "notes": ["Our DFT code projects the states on free atoms' orbitals, made orthogonal by Löwdin's method, and our own script averages over energy, so counts and shares are approximate.", "A shell's centre is the mean energy of the middle 80% of its filled states, over all its element's atoms, and its marks are the means around their 10% and 90% points. Its count includes its share of the bonds, so a formally empty shell has one too.", "What a shell has below the lowest energy that is counted, as in the 2s bands of N, O and F, is left out, so its count can be short.", "Energies are from the Fermi level, and states are counted down to −12 eV. A shell may have gaps between its marks, so its centre is a mean and needn't be a level. Weight in a distant band can pull a mark far out, and the centre too.", "Densities of states are of both spins, and are converged to about 5%, except beside narrow peaks and in dips. Those at the Fermi level are averaged over about 0.1 eV, so beside a steep edge they take in its tail.", "The rest of the states lies in shells that aren't named, such as most elements' outer s, or in no orbital, as between the atoms. Most metals' empty p shells aren't projected on, so their neighbours' counts and shares take in part of that weight.", "The empty d shell of Sr is projected on for the shares, and not for the counts.", "The d shell of Sr is wide enough to take in part of the neighbours' states, so its weight at the Fermi level can be too high.", "The remaining notes are on the crystal's structure and ground state.", "Without a U, r²SCAN can turn an insulating oxide or halide with moments into a metal.", "r²SCAN can give a metal moments that are too large, or that the real one lacks, and can choose the wrong order."], "caution": "The crystal's structure or ground state is in some doubt; see the notes after the results.", "structure": {"cell": {"a": 12.628, "b": 5.443, "c": 10.252, "beta": 108.81}, "sites": [["Sr", "4e", 0, 0.0414, 0.25], ["Ru", "8f", 0.1596, 0.4859, 0.5627], ["O", "8f", 0.0821, 0.4746, 0.3899], ["O", "8f", 0.1221, 0.2439, 0.6459], ["O", "8f", 0.1257, 0.2484, 0.1305], ["O", "8f", 0.1996, 0.0138, 0.4203]], "relaxed_in": "r²SCAN", "starting_structure": "a calculated one from the Alexandria database"}, "values": {"filled_shells": {"Ru 4d": {"electrons_per_atom": 5.2, "centre_eV": -7.02, "lower_mark_eV": -7.6, "upper_mark_eV": -4.0}, "O 2p": {"electrons_per_atom": 4.7, "centre_eV": -4.31, "lower_mark_eV": -7.3, "upper_mark_eV": -2.6}}, "states_at_the_fermi_level_per_eV_per_atom": 0.53, "mean_states_per_eV_per_atom_in_ranges_from_the_fermi_level": {"−1.5 to 0 eV": 0.12, "−0.3 to 0 eV": 0.4, "0 to 0.3 eV": 0.53, "0 to 1.5 eV": 0.36}, "shares_at_the_fermi_level_percent": {"O 2p": 60, "Ru 4d": 37, "Sr 4d": 1, "the rest": 3}, "states_at_the_fermi_level_per_eV_per_atom_of_its_element": {"Sr 4d": 0.077, "Ru 4d": 1.07, "O 2p": 0.43}}, "ground_state": {"method": "r²SCAN", "program": "our DFT code", "energy_above_hull_meV_per_atom": 95, "magnetic_order": "ferromagnetic"}, "notes_on_the_results": {"notes": ["Within 1.5 eV of the Fermi level the density of states, per eV and atom and averaged over about 0.1 eV, is highest (0.60) at +0.90 eV. It stays above half of that from −0.42 to +1.08 eV. Unaveraged, it is under 0.002, as in a gap or a very light band, from about −2.33 to −0.48 eV.", "The remaining notes are on the crystal's structure and ground state.", "The ground state leaves out spin–orbit coupling, which is strong on Ru, and can change or remove the moments, and with them the order and any gap."]}, "run_times": {"this_property": ["Our DFT code, r²SCAN single point with density of states, 2 runs (22 atoms, 196 k-points, 1,183-point k-mesh for the density of states, spin-polarised): 2.4 to 2.8 min each on 16 vCPUs (AMD EPYC).", "Of these, the runs added for the analysis of the shells (methods run: r²SCAN) used 45 vCPU-minutes.", "Of these, the runs added for the analysis of the Fermi level (methods run: r²SCAN) used 39 vCPU-minutes.", "A calculation may also rest on runs that weren't added for it."]}}